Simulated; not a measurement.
{"formula": "BaMoO4", "space_group": "I4_1/a", "property": "relaxed structure and formation energy", "method": {"name": "r²SCAN", "program": "dft", "known_error": "On oxides and halides in our tests, it missed measured formation enthalpies by 0.07 eV per atom and volumes by 1% on average. Its competing phases and elements may have used one too. Put on one zero, their energies agreed within 0.13 meV per atom in nine of ten, but about one magnetic run in fifty ended in another state."}, "notes": ["A learned potential took the relaxation's first steps, and DFT finished it. No distortion of lower symmetry was looked for, except any that an order of spins or orbitals brings, so the crystal may be unstable against one.", "The hull is built from a list of measured and predicted phases of these elements, in the same method. Most of those were relaxed by a learned potential and then loosely by DFT, which in a few left the potential's cell as it was.", "In our tests the cohesive energies of 22 transition metals missed by 0.4 eV per atom on average, and a compound carries its elements' errors in proportion.", "The formation energy is relative to bcc Ba, bcc Mo and O₂ molecules.", "In a wide-gap oxide of Ti, V, Nb, Ta, Mo or W, the gap in r²SCAN is typically 0 to 15% below the measured edge of absorption, by our tests."], "structure": {"origin_choice": 2, "cell": {"a": 5.616, "c": 12.758}, "sites": [["Ba", "4a", 0, 0.25, 0.125], ["Mo", "4b", 0, 0.25, 0.625], ["O", "16f", 0.1208, 0.0177, 0.7025]], "relaxed_in": "r²SCAN", "before_relaxation": {"source": "a measured one from the Crystallography Open Database", "space_group": "I4_1/a", "origin_choice": 2, "cell": {"a": 5.585, "c": 12.829}, "sites": [["Ba", "4a", 0, 0.25, 0.125], ["Mo", "4b", 0, 0.25, 0.625], ["O", "16f", 0.1146, 0.0217, 0.7]]}}, "values": {"formation_energy_eV_per_atom": -2.761, "energy_above_hull_meV_per_atom": 0, "cohesive_energy_eV_per_atom": 5.93, "band_gap_eV": 4.51, "gap_is_direct": true, "least_direct_gap_eV": 4.51, "density_g_per_cm3": 4.91, "volume_Å3_per_atom": 16.77, "magnetic_order": "none", "dimensions_of_bonding": 3, "is_polar": false, "nearest_neighbours_Å": {"Mo–O": 1.77, "Ba–O": 2.75}, "neighbours": {"Ba": "8 O (4 at 2.75 and 4 at 2.79 Å) [BaO₈ triangular dodecahedron]", "Mo": "4 O at 1.77 Å [MoO₄ tetrahedron]", "O": "1 Mo at 1.77 Å and 2 Ba at 2.75 and 2.79 Å"}, "shortest_distances_of_other_pairs_Å": {"Ba–Mo": 3.97}, "lowest_mixture_of_other_formulas": [{"formula": "Ba3Mo2O9", "space_group": "R-3c", "share_of_atoms": 0.667, "formation_energy_eV_per_atom": -2.788, "structure_is_by_analogy": true}, {"formula": "BaMo3O10", "space_group": "P2_1/c", "share_of_atoms": 0.333, "formation_energy_eV_per_atom": -2.359, "structure_is_from": "the Materials Project"}], "energy_above_that_mixture_meV_per_atom": -116}, "measured": ["Measured at 298 K: a = 5.585 Å and c = 12.829 Å (Nogueira et al., Journal of Applied Crystallography, 2013; COD 2300459). The relaxed volume is 0.6% larger. In the measured cell, the relaxed fractional coordinates put every atom within 0.06 Å of its measured place.", "The measured enthalpy of formation is −2.67 eV per atom, at 298 K, by solution calorimetry, taken here to be of the form with space group I4_1/a (assessed by Smith et al., Journal of the European Ceramic Society, 2021).", "The measured optical gap is 4.43 eV, at an unstated temperature, by optical absorption, on a single crystal, taken here to be of the form with space group I4_1/a (Monteseguro et al., 2019).", "The measured bulk modulus is 56 GPa, with its pressure derivative fixed at 4, by x-ray diffraction under pressure, on a powder (Panchal et al., arXiv:cond-mat/0505443, 2005).", "The measured Debye temperature is 295 K, from the low-temperature heat capacity (Morishita et al., Materials Transactions, 2016).", "The measured pressure of the first change of structure is about 5.8 GPa, to the fergusonite structure, by x-ray diffraction and Raman scattering, on a powder (Panchal et al., arXiv:cond-mat/0505443, 2005).", "The measured melting point is 1753 K (quoted by Farley, thesis, 1973).", "The measured heat capacity is 19.74 J/(K·mol of atoms), at 298.15 K, by low-temperature calorimetry (quoted by Gamsjäger and Wiessner, Monatshefte für Chemie, 2018).", "The measured standard entropy is 25.45 J/(K·mol of atoms), at 298.15 K, by relaxation calorimetry (Morishita et al., Materials Transactions, 2016).", "The measured highest Raman-active phonon that isn't an LO mode is 892 cm⁻¹, by Raman scattering, on a single crystal (Frank et al., Crystals, 2019).", "The measured static permittivity is 9.84, by dielectric measurement, on a dense polycrystal (Xiao et al., Journal of Materiomics, 2018).", "The measured quadrupole coupling of its Mo atoms is 1.68 MHz, for ⁹⁵Mo (quoted by Sen et al., The Journal of Physical Chemistry C, 2025).", "A measured enthalpy of formation is usually for about 298 K, and from the elements in their standard states. It includes zero-point motion and the heat that the compound and its elements take up from 0 K, which a calculated formation energy leaves out.", "Measured: density 4.975 g/cm³ (scheelite).", "Measured: density 4.975 g/cm³ (298 K).", "Measured: formation enthalpy -373.8 kcal/mol (298 K).", "Measured: formation enthalpy -1547 kJ/mol (powder, 298.15 K, solution calorimetry).", "Measured: optical gap 4.3 eV (scheelite, powder, solid-state synthesis at 900 C, crystallite size 154 nm, UV-Vis absorption).", "Measured: optical gap 4.47 eV (scheelite, powder, ball-milled 30 min at 850 rpm, crystallite size 27 nm, UV-Vis absorption).", "Measured: optical gap 4.5 eV (scheelite, powder, ball-milled 5 h at 500 rpm, crystallite size 24 nm, UV-Vis absorption).", "Measured: volume 16.67 Å³/atom (298 K, diffraction)."], "notes_on_the_results": {"notes": ["Through its 8 O, Ba shares edges with 4 Ba, and corners with 8 Mo. Through its 4 O, Mo shares corners with 8 Ba.", "Learned potentials relaxed some other structures of this formula and put them higher, and DFT didn't calculate them, so one may still be lower. The nearest are in space groups Pnma and C2/m, and are estimated to lie about 40 and 110 meV per atom higher.", "The relaxed crystal is itself among the listed phases, one from the Materials Project, and the Materials Project or the COD lists a sample in its space group.", "No moments survive from a start with parallel spins.", "The band gap is direct, at Γ."]}, "run_times": {"relaxation_and_ground_state": ["r²SCAN single point, 2 runs (12 atoms): 10 s (4×4×4 k-mesh, spin-polarised) and 10 s (200 k-points) on 4 vCPUs (Intel Xeon).", "r²SCAN relaxation (12 atoms, 4×4×4 k-mesh, 5 steps): 11 s on 4 vCPUs (Intel Xeon).", "r²SCAN single point with band energies, 2 runs (12 atoms, 4×4×4 k-mesh): 8 s (bands at 3 k-points) and 12 s (bands at 44 k-points) on 4 vCPUs (Intel Xeon).", "Together these used 3.4 vCPU-minutes."]}}